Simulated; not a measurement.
{"formula": "Ca2LaIn9", "space_group": "P4/mmm", "property": "optical response and colour of a metal", "method": {"name": "r²SCAN", "program": "dft", "known_error": "In our tests on 21 metals, its reflectance near 633 nm missed the measured one by 4 percentage points in the median, but by 19 to 28 in copper, TiN and AuAl₂, and in an earlier test by 38 in VN."}, "notes": ["The spectrum is that of independent particles, without local fields or spin–orbit coupling. The free electrons' damping isn't calculated, but taken as 0.1 eV. The transitions between bands are smeared by 0.1 eV, and their lifetimes, which would smooth peaks and dips, are left out.", "A reflectance is a flat surface's at normal incidence, and the colour is that of its mirror reflection in daylight. They and ε are means over polarisations. The film is free-standing and has that mean ε, and the sunlight is AM1.5G. The sphere is far smaller than the wavelength, and a value for a range is a mean over photon energy.", "r²SCAN misplaces the f levels of La, so the transitions from or to them are unreliable.", "The lowest plasmon is taken as the first energy at which ε₁ rises through zero with an ε₂ under 2, or under 5 if that zero is sharp. The strongest peak of energy loss can lie far higher. Over 8 eV ε₁ often grazes zero, so the plasmon can be many eV wide, and another zero could have counted. Its energy hasn't been tested against measurement."], "values": {"unscreened_plasma_energy_of_free_electrons_eV": 5.86, "least_unscreened_plasma_energy_over_polarisations_eV": 5.5, "polarisation_of_plasmon_and_onset": "none, as they are those of the mean ε", "lowest_plasmon_eV": 11.62, "interband_onset_eV": null, "reflectance_percent": {"450 nm": 78, "550 nm": 80, "633 nm": 80, "650 nm": 81}, "permittivity_at_633_nm": {"ε1": -24, "ε2": 18}, "interband_ε2": {"0.5 eV": 90, "0.75 eV": 62, "1 eV": 57, "1.25 eV": 53, "1.5 eV": 37, "2 eV": 16, "3 eV": 5.6, "5 eV": 5.4}, "plasmonic_quality_−ε1/ε2_at_633_nm": 1.4, "colour_CIELAB": {"L*": 92, "a*": -1, "b*": 2, "C*": 2}, "sunlight_absorbed_by_an_opaque_piece_percent": 21, "daylight_through_a_10_nm_film_percent": 22, "width_of_hyperbolic_range_eV": 0.0, "absorption_of_a_small_sphere_in_water_um2_per_um3": {"400 to 700 nm": 13, "700 to 1350 nm": 2.2}, "mean_interband_ε2_from_800_to_2500_nm": 58}, "structure": {"cell": {"a": 4.706, "c": 14.161}, "sites": [["Ca", "2g", 0, 0, 0.3361], ["La", "1a", 0, 0, 0], ["In", "1c", 0.5, 0.5, 0], ["In", "2e", 0, 0.5, 0.5], ["In", "2h", 0.5, 0.5, 0.3334], ["In", "4i", 0, 0.5, 0.1721]], "relaxed_in": "r²SCAN", "starting_structure": "a calculated one from the Alexandria database"}, "ground_state": {"method": "r²SCAN", "program": "dft", "energy_above_hull_meV_per_atom": 32, "magnetic_order": "none"}, "notes_on_the_results": {"notes": ["The free electrons' plasma energy is 5.86 eV (6.0 across c and 5.5 along c). With the transitions between bands, the lowest plasmon lies at 11.62 eV, where the mean ε₁ rises through zero and ε₂, with the free electrons' part, is 0.14.", "The mean ε₂ of the transitions between bands is already over 1 at 0.3 eV, the lowest energy that is looked at, so no onset is given. A clear window, in which it stays under 1 just above the plasmon, is looked for only where the plasmon lies under 5 eV.", "The absorption of a small sphere of it in water has no strong, clear peak between 0.5 and 5 eV, but rises to 99 μm² per μm³ by 5 eV. The sphere's plasmon needs ε₁ near −3.5 and a small ε₂."]}, "run_times": {"this_property": ["r²SCAN single point with independent-particle optics (12 atoms, 243 k-points, 186 bands, k·p interpolation between the k-points): 2.0 min on 4 vCPUs (AMD EPYC)."]}}